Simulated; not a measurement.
{"what": "The least recoil energy that knocks O off a surface, as in sputtering and in the ion step of plasma atomic layer etching", "surface": "a rearranged form of bare β-Ga₂O₃(010)", "kick": "It's given to the O atom, along the outward normal.", "series": "Other records change the material, its ending, the modifier, its coverage, the kicked atoms or the angle.", "method": "Born–Oppenheimer molecular dynamics in plane-wave PAW DFT, with r²SCAN in VASP, a cutoff of 400 eV and no dipole correction. It has Γ alone, Gaussian smearing of 0.08 eV, whose free energy it follows, and the PAW files Ga_d and O.", "search": "The kicked atoms are given one common velocity, and the rest start still, at 0 K. Velocity Verlet moves them on VASP's forces, with no thermostat and a time step that keeps each move under about 0.1 Å. As bonds stretch, the electrons are solved again from spin-polarised starts, and a lower state is taken. A trial near the threshold then goes back to about where that state became the lower. The energy that it still gains is added to the outward motion of the kicked atoms and their ligands. A trial ends once the leading atom has turned back, or has come clear, with whatever it carries, by 2.5 Å more than the covalent radii's sum and at least 4 Å, or by 0.8 Å less once it's over the whole slab and pulled by under 0.2 eV/Å. One that does neither in 1.6 ps or 700 steps, or that nears the slab's next image, counts as not leaving. One that is clear counts as leaving if it has energy to spare. That is its kinetic energy along the normal, less the binding that remains and the numerical drift of the total energy, of which a hot molecule, or one with atoms that weren't kicked, is charged only its rise's share. The binding comes from the slab and the fragment calculated apart, each neutral and as it stands. Kicks are tried until one that takes it off and one that doesn't lie within 6%. That assumes that a stronger kick never does less, which can fail where the atom runs into others or can take them with it. Where that seemed likely, a weaker kick was tried too.", "limits": "This is one site and one direction, and counts only the first flight. What leaves is taken to be neutral, and the electrons stay in their lowest state that was found. Their total spin is free to change, which a real flight may be too quick for, and would then cost more. There are no vibrations, which would spread the threshold, and no spin–orbit coupling, which would lower it for a heavy open-shell atom. It isn't the ion energy at which sputtering begins, since an ion passes on only part of its energy, and that has to be turned outwards.", "check_against_measurements": "Three thresholds in r²SCAN were checked against electron-beam damage. A threshold's largest part is the energy to free an atom, which was checked by 24 elements' cohesive energies, without zero-point or spin–orbit terms. In r²SCAN those are a mean of 0.36 eV (6%) off, and the differences between elements 0.51 eV (25%), of which 94% have the right sign. The three thresholds meet the marks that were set beforehand, and those differences miss theirs, of 20%. Neither check has a surface of this sort, so it's unchecked.", "slab": "Ga₄₈O₇₂, over 137 Å². The slab was cut from the bulk crystal, with 6 planes, of which the lowest 2 are held. Its back is bare and relaxed. All that, and any count in its name, describes the surface as it was first made. A further search with nothing added, on learned potentials and then in DFT, found a rearranged form, which is the start here. Its energy against the first, in eV a cell, is -1.19 in r²SCAN+rVV10, -2.11 in RPBE and -1.30 in rev-vdW-DF2. Back bonds broken: 10 Ga–O. New ones: 14 Ga–O. A real surface needn't have this form. Its lattice is r²SCAN+rVV10's, from our DFT code. Its free atoms were relaxed in r²SCAN in VASP, to a largest force of 0.03 eV/Å.", "threshold_in_r²SCAN": {"eV": 8.43, "between_eV": [8.207, 8.658], "found": "as the middle of those two kicks, to within 2.7%", "the_O_leaves_just_above_it_as": "O", "ratio_to_the_frozen_removal_energy": 1.18}, "the_kicked_atoms": {"about": "In r²SCAN, before the kick. Bonds are judged by distance, up to 1.25 times the covalent radii's sum, but none is counted between a compound's cations, and only one for an H on a non-metal. Bader's charges scatter by about 0.1 e between like atoms.", "kicked_mass_Da": 16.0, "depth_of_the_O_under_the_highest_atom_Å": 1.53, "bonds_to_the_rest_Å": {"O–Ga": [1.79, 1.92, 2.01]}, "in_the_way": "Going straight, a kicked O would pass 1.47 Å from Ga 68. They're 1.92 Å apart at rest, and their covalent radii sum to 1.88. So it probably has to squeeze past, and the threshold may not be a measure of its bonds alone.", "Bader_charges_e": {"the_kicked_O": -1.28, "mean_of_the_atoms_that_hold_it": {"Ga": 1.88}}, "the_slab's_gap_on_these_k_points_eV": 1.99}, "frozen_removal_energy": {"about": "The energy to take the kicked atoms far away with every atom frozen, theirs and the slab's, as single points on the r²SCAN structure. The slab and the free atoms are each neutral, and each the lowest that a few starting spins led to. The other methods start from r²SCAN's electronic states, and only rVV10 has long-range dispersion. Nothing relaxes, so it's more than a desorption energy.", "eV": {"r²SCAN": 7.13, "r²SCAN+rVV10": 7.22, "PBEsol": 7.25, "RPBE": 6.23, "HSE06": 6.96}, "the_methods": "agree that it costs energy", "spread_eV": 1.03, "spread_%_of_r²SCAN's": 14.4, "moments_in_r²SCAN_μB": {"free O": 2, "the slab that is left": 0.0}}, "trials_in_r²SCAN": [{"kick_eV": 8.207, "outcome": "the O turned back", "after_fs": 239, "steps_calculated": 98, "highest_rise_Å": 3.38, "gained_by_changes_of_spin_state_eV": 0.04, "drift_of_the_total_energy_%_of_the_kick": 1.1}, {"kick_eV": 8.658, "outcome": "O leaves", "after_fs": 105, "steps_calculated": 50, "highest_rise_Å": 3.49, "kinetic_energy_along_the_normal_eV": 0.2, "binding_that_remains_eV": 0.13, "spare_eV": 0.13, "gained_by_changes_of_spin_state_eV": 0.02, "drift_of_the_total_energy_%_of_the_kick": -0.6}, {"kick_eV": 9.463, "outcome": "O leaves", "after_fs": 84, "steps_calculated": 55, "highest_rise_Å": 4.0, "kinetic_energy_along_the_normal_eV": 0.93, "binding_that_remains_eV": 0.08, "spare_eV": 0.77, "gained_by_changes_of_spin_state_eV": 0.04, "drift_of_the_total_energy_%_of_the_kick": 0.8}, {"kick_eV": 10.28, "outcome": "O leaves", "after_fs": 63, "steps_calculated": 53, "highest_rise_Å": 3.73, "kinetic_energy_along_the_normal_eV": 1.68, "binding_that_remains_eV": 0.14, "spare_eV": 1.39, "gained_by_changes_of_spin_state_eV": 0.25, "drift_of_the_total_energy_%_of_the_kick": 1.4}], "the_slowest_flight_that_left": {"about": "In r²SCAN, after the kick of 8.658 eV. The rise, the kinetic energy and the pull are along the normal, for the centre of mass of the kicked atoms with any ligands that hung on them, less any that have broken away. Their moment is that within the PAW spheres, which hold only part of it.", "columns": ["fs", "rise_Å", "kinetic_energy_eV", "the_cell's_potential_energy_eV", "pull_back_eV_per_Å", "moment_μB"], "rows": [[5.49, 0.53, 6.4, 2.17, 7.36, 0.0], [12.27, 1.03, 3.04, 3.93, 4.97, 0.0], [21.73, 1.5, 1.47, 5.3, 1.9, 0.59], [36.92, 2.04, 0.76, 6.78, 1.0, 0.78], [56.79, 2.57, 0.48, 7.49, 0.37, 1.27], [77.79, 3.02, 0.31, 7.29, 0.35, 1.37]], "hardest_pull_eV_per_Å": 7.65, "at_a_rise_of_Å": 0.62, "as_O_comes_clear": {"angle_from_the_normal_deg": 7, "kinetic_energy_of_its_sideways_motion_eV": 0.0, "kinetic_energy_of_the_slab_eV": 1.07, "largest_move_of_an_atom_of_the_slab_Å": 0.42}}, "least_energy_of_a_particle_that_could_give_the_kick": {"about": "By the kinematics of one elastic head-on collision, from the r²SCAN threshold. They hold only for one direct hit from behind the atom, as by an electron that has crossed a thin foil, and aren't thresholds for a plasma's ions.", "an_ion_eV": {"He": 13.2, "Ne": 8.55, "Ar": 10.3, "Kr": 15.7, "Xe": 21.8}, "an_electron_keV": 58.2}, "tests_of_the_method": {"The frozen removal energy in r²SCAN on a shifted 2×2 mesh": {"eV": 7.28, "difference_eV": 0.15, "difference_%": 2.2}}, "structure": {"about": "In Å, with atoms counted from 0.", "cell": [[11.595, 0.0, 0.0], [-2.913, 11.854, 0.0], [0.0, 0.0, 23.2]], "symbols": ["Ga", "Ga", "Ga", "Ga", "Ga", "Ga", "Ga", "Ga", "O", "O", "O", "O", "O", "O", "O", "O", "O", "O", "O", "O", "Ga", "Ga", "Ga", "Ga", "Ga", "Ga", "Ga", "Ga", "O", "O", "O", "O", "O", "O", "O", "O", "O", "O", "O", "O", "Ga", "Ga", "Ga", "Ga", "O", "O", "O", "O", "O", "O", "Ga", "Ga", "Ga", "Ga", "O", "O", "O", "O", "O", "Ga", "Ga", "Ga", "Ga", "O", "O", "O", "Ga", "Ga", "Ga", "Ga", "O", "O", "O", "O", "O", "O", "O", "O", "O", "O", "Ga", "Ga", "Ga", "Ga", "O", "O", "O", "O", "O", "O", "Ga", "Ga", "Ga", "Ga", "O", "O", "O", "O", "O", "Ga", "Ga", "Ga", "Ga", "O", "O", "O", "Ga", "Ga", "Ga", "Ga", "O", "O", "O", "O", "O", "O", "O", "O", "O", "O"], "positions": [[2.92, 7.38, 2.366], [8.718, 7.38, 2.366], [-0.049, 4.481, 2.366], [5.748, 4.481, 2.366], [1.456, 10.06, 2.404], [7.253, 10.06, 2.404], [1.415, 1.8, 2.404], [7.212, 1.8, 2.404], [-1.263, 7.878, 2.001], [4.535, 7.878, 2.001], [4.134, 3.983, 2.0], [9.931, 3.983, 2.0], [1.372, 8.219, 2.035], [7.17, 8.219, 2.035], [1.499, 3.641, 2.036], [7.296, 3.641, 2.036], [1.456, 0.069, 2.014], [7.253, 0.069, 2.014], [1.416, 11.791, 2.014], [7.213, 11.791, 2.014], [4.34, 0.983, 3.488], [10.137, 0.983, 3.488], [-1.469, 10.877, 3.488], [4.329, 10.877, 3.488], [3.006, 4.064, 3.47], [8.803, 4.064, 3.47], [-0.135, 7.796, 3.471], [5.663, 7.796, 3.471], [0.068, 2.008, 3.723], [5.866, 2.008, 3.723], [2.803, 9.852, 3.722], [8.6, 9.852, 3.722], [2.818, 2.07, 3.684], [8.616, 2.07, 3.684], [0.053, 9.79, 3.684], [5.85, 9.79, 3.684], [0.099, 5.854, 3.574], [5.896, 5.854, 3.574], [2.772, 6.006, 3.574], [8.57, 6.006, 3.574], [2.857, 6.94, 5.203], [0.017, 4.921, 5.203], [1.515, 9.952, 5.204], [1.353, 1.906, 5.201], [-1.303, 7.763, 5.086], [4.176, 4.099, 5.084], [1.292, 7.968, 5.154], [1.58, 3.893, 5.152], [1.479, -0.026, 5.128], [4.309, 0.031, 5.127], [4.356, 1.058, 6.675], [-1.487, 10.803, 6.677], [3.049, 4.078, 6.639], [-0.18, 7.784, 6.644], [0.143, 1.971, 6.697], [2.785, 2.077, 6.63], [0.084, 9.783, 6.635], [0.047, 5.887, 6.751], [2.829, 5.975, 6.752], [2.869, 6.988, 8.337], [0.002, 4.87, 8.332], [1.43, 9.961, 8.093], [1.437, 1.906, 8.086], [-1.382, 8.015, 8.146], [4.255, 3.841, 8.141], [-1.467, 11.84, 8.203], [3.081, 3.821, 9.69], [-0.026, 11.862, 9.422], [4.338, 5.926, 10.926], [-0.206, 8.036, 9.692], [7.353, 3.804, 8.307], [5.806, 6.038, 9.69], [2.87, 5.815, 9.69], [1.319, 8.06, 8.317], [2.724, 9.893, 6.702], [1.419, 11.881, 8.205], [-0.406, 13.68, 9.691], [4.045, 4.136, 11.218], [0.354, 10.043, 9.691], [4.627, 7.716, 11.22], [8.654, 6.94, 5.203], [5.814, 4.921, 5.203], [7.312, 9.952, 5.204], [7.15, 1.906, 5.201], [4.494, 7.763, 5.086], [9.974, 4.099, 5.084], [7.089, 7.967, 5.154], [7.378, 3.893, 5.152], [7.276, -0.026, 5.128], [10.106, 0.031, 5.127], [10.154, 1.058, 6.675], [4.311, 10.803, 6.677], [8.847, 4.077, 6.639], [5.617, 7.783, 6.644], [5.941, 1.971, 6.697], [8.582, 2.076, 6.63], [5.881, 9.783, 6.635], [5.845, 5.887, 6.751], [8.626, 5.975, 6.752], [8.666, 6.988, 8.337], [5.799, 4.87, 8.332], [7.228, 9.961, 8.093], [7.234, 1.906, 8.086], [4.415, 8.016, 8.146], [10.052, 3.841, 8.141], [4.331, 11.84, 8.203], [8.878, 3.821, 9.69], [5.772, 11.862, 9.422], [10.135, 5.926, 10.926], [5.591, 8.036, 9.692], [13.15, 3.804, 8.307], [11.604, 6.038, 9.69], [8.668, 5.815, 9.689], [7.116, 8.06, 8.317], [8.522, 9.893, 6.702], [7.217, 11.881, 8.205], [5.392, 13.68, 9.691], [9.843, 4.136, 11.218], [6.151, 10.043, 9.691], [10.424, 7.716, 11.22]], "held_atoms": [0, 1, 2, 3, 4, 5, 6, 7, 8, 9, 10, 11, 12, 13, 14, 15, 16, 17, 18, 19, 20, 21, 22, 23, 24, 25, 26, 27, 28, 29, 30, 31, 32, 33, 34, 35, 36, 37, 38, 39], "kicked_atoms": [71], "direction_of_the_kick": [0, 0, 1], "moves_of_over_0.2_Å_by_the_end_of_the_trial_at_8.658_eV": {"Ga 68": [-0.24, -0.1, 0.27], "O 71": [1.45, -0.29, 3.49], "O 77": [-0.31, -0.1, 0.2], "O 79": [0.24, -0.23, 0.15], "Ga 100": [-0.04, 0.15, 0.39], "Ga 109": [-0.05, 0.36, 0.03], "O 113": [0.09, 0.08, 0.38]}}, "run_times": ["r²SCAN relaxation in VASP (120 atoms): 1,252 s on 32 vCPUs (AMD EPYC).", "single point in VASP (r²SCAN), 7 runs (119 to 120 atoms): 288 to 750 s each on 32 vCPUs (AMD EPYC, Intel Xeon).", "single points of a free atom or molecule in VASP, in several spin states (r²SCAN) (1 atoms): 37 s on 16 vCPUs (AMD EPYC).", "a leg of a r²SCAN trajectory in VASP, 14 runs (120 atoms): 2,374 to 5,501 s each on 32 vCPUs (AMD EPYC, Intel Xeon).", "single points in VASP (r²SCAN, r²SCAN+rVV10, PBEsol, RPBE), 2 runs (119 to 120 atoms): 291 to 335 s each on 32 vCPUs (AMD EPYC, Intel Xeon).", "single points of a free atom or molecule in VASP, in several spin states (r²SCAN, r²SCAN+rVV10, PBEsol, RPBE) (1 atoms): 45 s on 16 vCPUs (AMD EPYC).", "r²SCAN single point in VASP, with Bader's charges by critic2 (120 atoms): 233 s on 32 vCPUs (AMD EPYC).", "single points in VASP (r²SCAN, HSE06), 2 runs (119 to 120 atoms): 1,021 to 1,118 s each on 32 vCPUs (AMD EPYC).", "single points of a free atom or molecule in VASP, in several spin states (r²SCAN, HSE06) (1 atoms): 55 s on 16 vCPUs (AMD EPYC)."]}